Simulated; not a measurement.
{"formula": "NaAuUSe3", "space_group": "Cmcm", "property": "Mössbauer parameters", "of": {"nucleus": "197Au"}, "method": {"name": "r²SCAN+rVV10", "program": "dft", "known_error": "Those of linear gold(I) were 11 to 38% too small, and those of square-planar gold(III) up to 1.9 mm/s off, most of all where the measured one is near zero. These runs use the DFT code's usual PAW data, as the ground state did."}, "notes": ["The hyperfine field rests on the calculated magnetic order, leaves out its orbital and dipolar parts, which can be as large, and isn't given as a value. It has hardly been tested at this nucleus, and may be several times off.", "Spin–orbit coupling is left out, which can move the gradients at and beside Au and U. In our tests it moved some heavy elements' by next to nothing, and Bi's in Bi₂Se₃ by over half.", "The gradients are those of the magnetic state, whose order, uneven filling of the orbitals or slight distortion can give a site a gradient or an asymmetry that the structure's symmetry forbids.", "The remaining notes are on the crystal's structure and ground state.", "A partly filled 5f shell has several states in r²SCAN, and a calculation can end in one that is up to 0.1 eV per atom above the lowest, with another gap and another ranking of the magnetic orders.", "The ground state's moments on uranium are the spins alone, without the orbital moments that spin–orbit coupling brings. The real moments on uranium, and their order, may be quite different, or they may vanish.", "r²SCAN puts the filled 5f levels of uranium too high and the empty ones too low, so the real gap may be much wider than r²SCAN's.", "With spin–orbit coupling a gap in r²SCAN+rVV10 is usually too narrow, so it needn't be nearer the real one than the gap without.", "r²SCAN+rVV10 can choose the wrong magnetic order, or give one to a crystal that really has none."], "caution": "The crystal's structure or ground state is in some doubt; see the notes after the results.", "values": {"sites": {"Au": {"isomer_shift_mm_per_s": null, "quadrupole_splitting_mm_per_s": -0.99, "Vzz_1e21_V_per_m2": -9.13, "asymmetry": 0.36, "Vzz_axis": "along c", "contact_hyperfine_field_T": null}}}, "structure": {"cell": {"a": 4.083, "b": 13.608, "c": 10.685}, "sites": [["Na", "4c", 0, 0.2386, 0.25], ["Au", "4c", 0, 0.5345, 0.25], ["U", "4a", 0, 0, 0], ["Se", "4c", 0, 0.9111, 0.25], ["Se", "8f", 0, 0.3578, 0.5544]], "relaxed_in": "r²SCAN+rVV10", "starting_structure": "a calculated one from the Open Quantum Materials Database"}, "ground_state": {"method": "r²SCAN+rVV10", "program": "dft", "energy_above_hull_meV_per_atom": null, "magnetic_order": "antiferromagnetic", "kind_of_order_is_decided_in_this_method": false}, "notes_on_the_results": {"notes": ["The parameters are for atoms at rest. Velocities are for the γ ray of 77.3 keV. The splitting has the sign of eQVzz, for the ground level's tabulated quadrupole moment Q of +547 mb (Stone, IAEA, INDC(NDS)-0833, 2021).", "At Au the isomer shift comes out as −0.28 mm/s.", "At Au the calculation gives a contact hyperfine field of size 2.9 T.", "By Löwdin's projections in the DFT code, Au's d orbitals hold 9.66 electrons, and dxy + dx²−y² − (dxz + dyz)/2 − dz² is +0.06, with z along the axis of Vzz. These counts move charge from anions to cations, so they compare only between sites with like neighbours, and to about 0.03 electron. A positive imbalance makes Vzz more positive, but uneven p orbitals, which aren't counted, often outweigh it.", "The isomer shift is against a source in Pt, from the density at the nucleus by a straight line that is fitted to the measured shifts of 12 sites. It misses those by nearly a fifth of their range, so the shift isn't given as a value.", "The remaining notes are on the crystal's structure and ground state.", "The magnetic order is undecided, since the lowest states are too close to rank with confidence.", "The gap depends on the order: in r²SCAN+rVV10 and on the same k-points, another state, with a net moment of 2.0 μB per formula unit, has a gap that is 0.06 eV narrower.", "We don't give the energy above the hull, which is in doubt."]}, "run_times": {"this_property": ["r²SCAN+rVV10 single point with electric field gradients (24 atoms, 72 k-points, spin-polarised): 2.1 min on 16 vCPUs (Intel Xeon).", "r²SCAN+rVV10 single point (24 atoms, 72 k-points, spin-polarised): 98 s on 16 vCPUs (AMD EPYC).", "Together these used 60 vCPU-minutes."]}}